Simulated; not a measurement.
{"step": "SiHI2* → SiHI* + I*", "face": "C54-TiSi₂(131)", "about": "Part of a network of reactions for the thermal atomic layer deposition of TiSi2 on itself. The slab was cut from the crystal at rev-vdW-DF2's lattice (a = 4.805, b = 8.267, c = 8.541 Å), and is 7.5 Å thick, with its lowest 50% of atoms held and Si and Ti outermost. In rev-vdW-DF2 its surface energy is 10% above that of the lowest face that was tried, (111), at chemical potentials midway between those of the film's equilibria with its two neighbouring solids. In rev-vdW-DF2's tests of this slab with Cl, CO and an adatom, a finer k-mesh than the energies' moved an energy of adsorption by up to 0.01 eV (0.8%), a wider cell (where the site was the same) by 0.008 eV (0.5%), and more held layers by 0.01 eV (0.7%), where the percentages are of those energies' mean size. By rev-vdW-DF2's static energies this ending would take up more Si even at the film's Si-poor limit, so a lone fragment here binds to a face that would probably be partly covered. The film is taken to be this form of the crystal, though it may grow in another, or be amorphous.", "method": "Plane-wave PAW DFT in our DFT code. rev-vdW-DF2 made the structures and vibrations, from starts that learned potentials proposed, and r²SCAN+rVV10, optB88-vdW and RPBE are single points on those structures. optB88-vdW is close kin to rev-vdW-DF2, so their agreement shows little, and RPBE has no dispersion, so it binds large fragments too weakly. A star marks what is adsorbed. Each fragment is alone in its cell on a clean face, where a film that grows is crowded and rough. Energies are electronic, with no zero-point energy unless they say so. The slab is Ti24Si48, with its lowest 36 atoms held, in a cell of 1.11 nm² by 25 Å, with a dipole correction. Its k-mesh is 2×2 shifted for structures and 3×3 shifted for energies, which are extrapolated from a Gaussian smearing of 0.2 eV. Each energy had a search for lower electronic states. rev-vdW-DF2's also tested for a magnet, and the other methods have spin only where it found one. Wavenumbers are with the slab held still, so by the reduced mass the stretch of a bond to one of its atoms is too low, by up to about half where that atom is much the lighter. Reactants and products are each at their lowest found, and apart, from runs that aren't among those timed here. Atoms count as bonded within 1.22 times the sum of their covalent radii plus 0.1 Å, and hollows of different stacking aren't told apart.", "search": "The learned potential PET-MAD began 18 scans and 40 guesses with the bonds half made, and refined the lowest, which it also tried at 24 other places. Another learned potential climbed from 32 copies of the lowest tops. DFT tried 3 of the lowest paths, and a lower one may exist. Moves between sites and conformers are taken to be faster than the step. One calculator jumped between all these structures, which is the likely cause of any warning on its trajectory's energy.", "known_errors": ["Against 15 barriers of small molecules on Ru, Rh, Ir and NiAl, derived from measurements (three are those of functionals that match molecular beams, one of them RPBE), the mean absolute error was 0.41 eV (46% of the mean size) in rev-vdW-DF2, 0.50 (55%) in r²SCAN+rVV10, 0.35 (39%) in optB88-vdW and 0.16 (18%) in RPBE. On average rev-vdW-DF2 put the 7 from the gas 0.56 eV (77%) too low, the 5 splittings on the surface 0.29 eV (31%) too low and the 3 recombinations 0.28 eV (22%) too high. In rev-vdW-DF2, 29 differences between them of over 0.2 eV (0.87 on average) were 58% off, and 86% had the right sign. So rev-vdW-DF2 missed our pass mark (0.2 eV and 25%, with differences under 50% off and 85% right in sign). RPBE met it. Trends between faces are barely tested. No measured case had a halogen, a precursor or a large ligand, or was on Mo or a silicide.", "A random 162 steps were searched again on PET-MAD alone, about three times as hard and from another seed. In rev-vdW-DF2 its top was over 0.1 eV lower (about 14% of a typical barrier) in 24, and that much higher in 11. Only 10 of the lower ones were converged saddles that lead to the products, and those were at most 0.5 eV lower.", "As a test of the program alone, VASP made r²SCAN+rVV10 single points on the same structures for 1099 steps of smaller fragments without spin. Its barriers differed from our DFT code's by a mean 0.004 eV (0.6% of their mean size), and by at most 0.03."], "outcome": "The top is a saddle that was converged on DFT's forces, with a negative curvature along its mode. DFT relaxations from its two sides gave the structures before and after it. Those could stop at 0.05 eV/Å, so either may be a shelf and no true minimum.", "top_above_the_reactants_eV": {"rev-vdW-DF2": 0.04, "r²SCAN+rVV10": 0.07, "optB88-vdW": 0.03, "RPBE": 0.07, "range": "0.04 eV, of values near zero (0.04 eV without RPBE)"}, "reaction_energy_eV": {"rev-vdW-DF2": -0.76, "r²SCAN+rVV10": -0.98, "optB88-vdW": -0.75, "RPBE": -0.86, "range": "0.23 eV, 27% of their mean size (0.23 eV without RPBE)", "signs": "agree"}, "rates": {"about": "By transition-state theory, at kT/h over the highest in free energy of the top and the two sides, with no tunnelling, diffusion or count of equivalent paths. Where two fragments meet, a constant is per site, and is to be multiplied by both coverages. The adsorbate's atoms vibrate harmonically on a rigid slab, with imaginary modes and those under 50 cm⁻¹ raised to that, which understates the entropy of what is loosely bound.", "°C": [200, 300, 400], "forward": {"rev-vdW-DF2_zero_point_change_to_the_top_eV": -0.01, "rev-vdW-DF2_prefactor_over_the_top_at_300_°C_per_s": "3.8e+12", "log10_rate_constant_per_s": {"rev-vdW-DF2": [12.2, 12.3, 12.4], "r²SCAN+rVV10": [12.0, 12.1, 12.2], "optB88-vdW": [12.4, 12.4, 12.5], "RPBE": [12.0, 12.1, 12.2], "range": [0.4, 0.3, 0.3], "range_without_RPBE": [0.4, 0.3, 0.3]}}, "backward": {"rev-vdW-DF2_zero_point_change_to_the_top_eV": 0.0, "rev-vdW-DF2_prefactor_over_the_top_at_300_°C_per_s": "8.6e+12", "log10_rate_constant_per_s": {"rev-vdW-DF2": [4.4, 5.9, 7.0], "r²SCAN+rVV10": [1.8, 3.8, 5.2], "optB88-vdW": [4.6, 6.1, 7.1], "RPBE": [3.0, 4.8, 6.0], "range": [2.8, 2.3, 1.9], "range_without_RPBE": [2.8, 2.3, 1.9]}}}, "in_rev-vdW-DF2": {"apart": {"SiHI2*": "I to 1 Ti (×2); Si to 1 Si and 2 Ti", "I*": "I to 1 Ti", "SiHI*": "Si to 3 Si and 2 Ti; H to 1 Ti; I to 1 Ti"}, "along_the_path": {"before": {"eV_against_the_top_on_the_structures_mesh": -0.04, "parting_Si2–I4_Å": 2.76, "bonded": "I to 1 Ti (×2); Si to 1 Si and 2 Ti"}, "top": {"eV_against_the_top_on_the_structures_mesh": 0.0, "parting_Si2–I4_Å": 3.22, "bonded": "I to 1 Ti (×2); Si to 2 Ti"}, "after": {"eV_against_the_top_on_the_structures_mesh": -0.3, "parting_Si2–I4_Å": 5.03, "bonded": "I to 1 Ti (×2); Si to 1 Si and 2 Ti"}}, "at_the_top": {"bonds_to_the_slab_Å": {"I1–Ti(s)": [2.72], "Si2–Ti(s)": [2.42, 3.02], "I4–Ti(s)": [2.74]}, "own_bonds_Å": {"I1–Si2": 2.83, "Si2–H3": 1.5}, "bader_charge_e": -0.83, "bader_charges_e": {"I1": -0.42, "Si2": 0.68, "H3": -0.61, "I4": -0.47}, "work_function_eV": {"clean": 4.38, "with_it": 4.71}, "d_band_centre_of_the_bonded_atoms_when_clean_eV": 1.04, "largest_move_of_a_slab_atom_Å": 0.13, "wavenumbers_cm-1": "70i 29 39 45 67 109 110 159 269 447 617 2082", "structure_Å": "I1 0.00 0.00 2.73; Si2 0.29 -2.63 1.71; H3 0.70 -3.02 3.11; I4 -2.79 -2.96 2.58; Ti(s) -0.15 -0.16 0.02; Ti(s) 0.76 -3.11 -0.61; Ti(s) -3.78 -3.38 0.06"}}, "run_times": ["a search for a fragment's poses with the learned potential PET-MAD (76 atoms): 348 s on 16 vCPUs (Intel Xeon).", "a search for a step's saddles with the learned potential PET-MAD (76 atoms): 737 s on 16 vCPUs (AMD EPYC).", "rev-vdW-DF2 search for a saddle and its ends in our DFT code, with the learned potential PET-MAD choosing the steps, 2 runs (76 atoms): 302 to 663 s each on 16 vCPUs (AMD EPYC, Intel Xeon).", "rev-vdW-DF2 relaxation of a slab in our DFT code (72 atoms): 31 s on 16 vCPUs (AMD EPYC).", "rev-vdW-DF2 single point on a slab in our DFT code, with a search for lower electronic states, 3 runs (72 to 76 atoms): 14 to 344 s each on 16 vCPUs (AMD EPYC).", "r²SCAN+rVV10 single point on a slab in our DFT code, with a search for lower electronic states, 2 runs (72 to 76 atoms): 104 to 149 s each on 16 vCPUs (AMD EPYC, Intel Xeon).", "optB88-vdW single point on a slab in our DFT code, with a search for lower electronic states, 2 runs (72 to 76 atoms): 31 to 40 s each on 16 vCPUs (AMD EPYC).", "RPBE single point on a slab in our DFT code, with a search for lower electronic states, 2 runs (72 to 76 atoms): 40 to 44 s each on 16 vCPUs (Intel Xeon).", "searches for saddles and their ends with a learned potential, and not DFT (76 atoms): 24 s on one shared H100.", "rev-vdW-DF2 force constants of an adsorbate by finite differences in our DFT code (76 atoms): 1,418 s on 16 vCPUs (Intel Xeon)."]}